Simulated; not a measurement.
{"formula": "La3Ir2B2N3", "space_group": "I4/mmm", "property": "electric field gradients and quadrupole couplings", "method": {"name": "r²SCAN", "program": "dft", "known_error": "These runs use's own PAW data, which differ from the ground state's."}, "notes": ["The gradients are for atoms at rest. Vzz is the tensor's principal value of largest size. A coupling is the size of eQVzz/h, for the isotope's tabulated quadrupole moment Q (Stone, IAEA, INDC(NDS)-0833, 2021). A site's number counts its element's sites in the structure's order.", "Spin–orbit coupling is left out, which can move the gradients at and beside Ir. In our tests it moved some heavy elements' by next to nothing, and Bi's in Bi₂Se₃ by over half."], "structure": {"cell": {"a": 3.851, "c": 20.398}, "sites": [["La", "2a", 0, 0, 0], ["La", "4e", 0, 0, 0.374], ["Ir", "4d", 0, 0.5, 0.25], ["B", "4e", 0, 0, 0.1959], ["N", "2b", 0, 0, 0.5], ["N", "4e", 0, 0, 0.1229]], "relaxed_in": "r²SCAN", "starting_structure": "a calculated one from the Alexandria database"}, "values": {"sites": {"La1": {"Vzz_1e21_V_per_m2": -7.46, "asymmetry": 0.0, "isotope": "139La", "quadrupole_coupling_size_MHz": 37.2, "highest_NQR_line_MHz": 7.96}, "La2": {"Vzz_1e21_V_per_m2": -9.48, "asymmetry": 0.0, "isotope": "139La", "quadrupole_coupling_size_MHz": 47.2, "highest_NQR_line_MHz": 10.1}, "Ir": {"Vzz_1e21_V_per_m2": 53.2, "asymmetry": 0.0, "Vzz_axis": "along c", "isotope": "191Ir", "quadrupole_coupling_size_MHz": 1051, "highest_NQR_line_MHz": 525}, "B": {"Vzz_1e21_V_per_m2": -1.2, "asymmetry": 0.0, "isotope": "11B", "quadrupole_coupling_size_MHz": 1.17, "highest_NQR_line_MHz": 0.587}, "N1": {"Vzz_1e21_V_per_m2": -1.04, "asymmetry": 0.0, "isotope": "14N", "quadrupole_coupling_size_MHz": 0.516, "highest_NQR_line_MHz": 0.387}, "N2": {"Vzz_1e21_V_per_m2": -0.67, "asymmetry": 0.0, "isotope": "14N", "quadrupole_coupling_size_MHz": 0.329, "highest_NQR_line_MHz": 0.247}}}, "ground_state": {"method": "r²SCAN", "program": "dft", "energy_above_hull_meV_per_atom": 0, "magnetic_order": "none"}, "notes_on_the_results": {"notes": ["By Löwdin's projections in the DFT code, Ir's d orbitals hold 7.91 electrons, and dxy + dx²−y² − (dxz + dyz)/2 − dz² is −0.23, with z along the axis of Vzz. These counts move charge from anions to cations, so they compare only between sites with like neighbours, and to about 0.03 electron. A positive imbalance makes Vzz more positive, but uneven p orbitals, which aren't counted, often outweigh it.", "The gradient at Ir is less sure than the known error says.", "At La1, La2, B, N1 and N2, a coarser mesh of k-points may change the gradient by up to a quarter, or by 0.04 × 10²¹ V/m² where it is small."]}, "run_times": {"this_property": ["r²SCAN single point with electric field gradients (10 atoms, 2,700 k-points): 66 s on 4 vCPUs (Intel Xeon).", "r²SCAN single point with electric field gradients on a coarser k-mesh as a check (10 atoms, 1,600 k-points): 51 s on 4 vCPUs (Intel Xeon).", "r²SCAN single point (10 atoms, 675 k-points): 16 s on 4 vCPUs (AMD EPYC).", "Together these used 8.9 vCPU-minutes."]}}